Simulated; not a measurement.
{"formula": "SrWO4", "space_group": "I4_1/a", "property": "relaxed structure and formation energy", "method": {"name": "r²SCAN", "program": "dft", "known_error": "On oxides and halides in our tests, it missed measured formation enthalpies by 0.07 eV per atom and volumes by 1% on average. Its competing phases and elements may have used one too. Put on one zero, their energies agreed within 0.13 meV per atom in nine of ten, but about one magnetic run in fifty ended in another state."}, "notes": ["A learned potential took the relaxation's first steps, and DFT finished it. No distortion of lower symmetry was looked for, except any that an order of spins or orbitals brings, so the crystal may be unstable against one.", "The values with spin–orbit coupling rest on a further run, with no atom moved. All the others leave it out.", "The hull is built from a list of measured and predicted phases of these elements, in the same method. Most of those were relaxed by a learned potential and then loosely by DFT, which in a few left the potential's cell as it was.", "In our tests the cohesive energies of 22 transition metals missed by 0.4 eV per atom on average, and a compound carries its elements' errors in proportion.", "The formation energy is relative to fcc Sr (ferromagnetic in r²SCAN, unlike the real metal; the moments lower that metal by about 8 meV per Sr atom), bcc W and O₂ molecules.", "In a wide-gap oxide of Ti, V, Nb, Ta, Mo or W, the gap in r²SCAN is typically 0 to 15% below the measured edge of absorption, by our tests."], "structure": {"origin_choice": 2, "cell": {"a": 5.431, "c": 11.93}, "sites": [["Sr", "4a", 0, 0.25, 0.125], ["W", "4b", 0, 0.25, 0.625], ["O", "16f", 0.1411, 0.015, 0.7076]], "relaxed_in": "r²SCAN", "before_relaxation": {"source": "a calculated one from the Materials Project", "space_group": "I4_1/a", "origin_choice": 2, "cell": {"a": 5.44, "c": 11.94}, "sites": [["Sr", "4a", 0, 0.25, 0.125], ["W", "4b", 0, 0.25, 0.625], ["O", "16f", 0.1422, 0.0144, 0.708]]}}, "values": {"formation_energy_eV_per_atom": -2.89, "energy_above_hull_meV_per_atom": 0, "cohesive_energy_eV_per_atom": 6.41, "band_gap_eV": 4.97, "gap_is_direct": true, "least_direct_gap_eV": 4.97, "density_g_per_cm3": 6.33, "volume_Å3_per_atom": 14.66, "magnetic_order": "none", "formation_energy_with_spin_orbit_eV_per_atom": -2.881, "band_gap_with_spin_orbit_eV": 4.92, "least_direct_gap_with_spin_orbit_eV": 4.92, "dimensions_of_bonding": 3, "is_polar": false, "nearest_neighbours_Å": {"W–O": 1.79, "Sr–O": 2.58}, "neighbours": {"Sr": "8 O (4 at 2.58 and 4 at 2.62 Å) [SrO₈ triangular dodecahedron]", "W": "4 O at 1.79 Å [WO₄ tetrahedron]", "O": "1 W at 1.79 Å and 2 Sr at 2.58 and 2.62 Å"}, "shortest_distances_of_other_pairs_Å": {"Sr–W": 3.84}, "lowest_mixture_of_other_formulas": [{"formula": "Sr7W4O19", "space_group": "C2/m", "share_of_atoms": 0.714, "formation_energy_eV_per_atom": -2.95, "structure_is_from": "the Materials Project"}, {"formula": "WO3", "space_group": "Pbcn", "share_of_atoms": 0.286, "formation_energy_eV_per_atom": -2.313, "structure_is_from": "the Materials Project"}], "energy_above_that_mixture_meV_per_atom": -122}, "measured": ["The measured enthalpy of formation is −2.832 eV per atom, at room temperature, taken here to be of the form with space group I4_1/a (quoted by Friedrich et al., arXiv:1811.08952, 2018).", "The measured bulk modulus is 63 ± 7 GPa, at room temperature, by x-ray diffraction under pressure, on a powder (Errandonea et al., arXiv:cond-mat/0504133, 2005).", "The measured slope of the bulk modulus with pressure is 5.2 ± 0.9, at room temperature, by x-ray diffraction under pressure, on a powder (Errandonea et al., arXiv:cond-mat/0504133, 2005).", "The measured pressure of the first change of structure is 9.9 GPa, to the fergusonite structure, at room temperature, by x-ray diffraction, on a powder (Errandonea et al., arXiv:cond-mat/0504133, 2005).", "The measured melting point is 1808 K, by quenching in sealed capsules (Chang et al., Journal of the American Ceramic Society, 1966).", "The measured linear thermal expansion is 8.61 × 10⁻⁶/K, along a, from 303 to 773 K, by dilatometry, on a single crystal (Fan et al., Journal of Applied Physics, 2006). Expansion usually quickens as a crystal warms, so a value that takes in higher temperatures tends to lie above the one at 300 K.", "The measured linear thermal expansion is 18.78 × 10⁻⁶/K, along c, from 303 to 773 K, by dilatometry, on a single crystal (Fan et al., Journal of Applied Physics, 2006). Expansion usually quickens as a crystal warms, so a value that takes in higher temperatures tends to lie above the one at 300 K.", "The measured thermal conductivity of the lattice is 3.13 W/(m K), along a, at 303 K, by the laser flash method, on a single crystal (Fan et al., Journal of Applied Physics, 2006).", "The measured thermal conductivity of the lattice is 2.95 W/(m K), along c, at 303 K, by the laser flash method, on a single crystal (Fan et al., Journal of Applied Physics, 2006).", "The measured highest Raman-active phonon that isn't an LO mode is 921 cm⁻¹, by Raman scattering, on a single crystal (Frank et al., Crystals, 2019).", "The measured static permittivity is 8.6, by microwave measurement, on a dense ceramic (Cheng et al., Journal of Alloys and Compounds, 2013).", "The measured quadrupole coupling of its Sr atoms is 22.4 MHz, for ⁸⁷Sr, by nuclear magnetic resonance, on a powder (Faucher, thesis, 2016).", "A measured enthalpy of formation is usually for about 298 K, and from the elements in their standard states. It includes zero-point motion and the heat that the compound and its elements take up from 0 K, which a calculated formation energy leaves out.", "Measured: density 6.372 g/cm³ (tetragonal, X-ray).", "Measured: density 6.354 g/cm³ (scheelite).", "Measured: formation enthalpy -1639 kJ/mol, or -2.832 eV/atom (298 K, Barin's thermochemical tables).", "Measured: formation enthalpy -393 kcal/mol (298 K).", "Measured: formation enthalpy -398.3 kcal/mol (298 K)."], "notes_on_the_results": {"notes": ["Through its 8 O, Sr shares edges with 4 Sr, and corners with 8 W. Through its 4 O, W shares corners with 8 Sr.", "Learned potentials relaxed some other structures of this formula and put them higher, and DFT didn't calculate them. The nearest are in space groups P2/c and P2_1/c, and are estimated to lie about 60 and 65 meV per atom higher.", "The relaxed crystal is itself among the listed phases, one from the Materials Project, and the Materials Project or the COD lists a sample in its space group.", "No moments survive from a start with parallel spins.", "The band gap is direct, at Γ."]}, "run_times": {"relaxation_and_ground_state": ["r²SCAN single point, 3 runs (12 atoms): from 3 s (32 k-points) to 6 s (75 k-points, spin-polarised) on 4 vCPUs (AMD EPYC), summing to 14 s.", "r²SCAN relaxation (12 atoms, 75 k-points, 5 steps): 6 s on 4 vCPUs (AMD EPYC).", "r²SCAN single point with band energies, 2 runs (12 atoms, 75 k-points): 6 s (bands at 3 k-points) and 12 s (bands at 49 k-points) on 4 vCPUs (AMD EPYC).", "r²SCAN+SOC single point with band energies (12 atoms, 32 k-points, bands at 6 k-points): 7 s on 4 vCPUs (AMD EPYC).", "Together these used 3.0 vCPU-minutes."]}}